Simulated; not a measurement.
{"formula": "AgMg2InS4", "space_group": "I-42m", "property": "point defect", "of": {"defect": "F on S's site"}, "method": {"name": "r²SCAN supercell at one k-point, searched from several starting structures in PBEsol, corrected for its size, and set against HSE06's band edges", "program": "VASP 6.6.1, with our DFT code for the band edges and the permittivity, and pydefect 0.10.1 for the correction", "known_error": "Twenty donors' levels were 0.15 eV from measured ones on average, but the seven deeper than 0.1 eV were 0.4 off and the worst 1.4; formation energies were 0.5 eV off for Schottky and Frenkel pairs, nearly all in halides, and a like calculation of neutral oxygen vacancies was 0.8 eV off."}, "notes": ["Charges from +1 to −1 were calculated, in a supercell of 48 atoms whose images lie 10.8 Å apart. There, at one mean-value k-point, away from Γ, VASP relaxed ten defect structures with PBEsol, and then, with r²SCAN, the best at each charge that the defect held. A relaxation stops, often at its first step in the second functional, once it is predicted to gain under 4 meV more in the first or 8 meV in the second, and that gain is counted. One that runs out of steps may have up to 50 meV left. The size correction (after Kumagai and Oba) uses a static permittivity of 7.4 to 7.6 by axis.", "F₂ is taken as no richer than at 1000 K and 1 bar, and all else is at 0 K.", "The remaining notes are on the crystal's structure and ground state.", "r²SCAN puts Cu's and Ag's filled d levels too high, so such a compound's gap is typically 0.6 to 1.1 eV too narrow, and can close."], "caution": "Some of these results are doubtful; see the notes after them.", "structure": {"cell": {"a": 5.797, "c": 11.238}, "sites": [["Ag", "2a", 0, 0, 0], ["Mg", "4d", 0, 0.5, 0.25], ["In", "2b", 0, 0, 0.5], ["S", "8i", 0.2429, 0.2429, 0.3698]], "relaxed_in": "r²SCAN", "starting_structure": "a calculated one from the Alexandria database"}, "values": {"host_band_gap_eV": 2.82, "stable_charges": [1, -1], "further_charges_may_be_stable": true, "transition_levels": [{"charges": "+1/-1", "above_valence_band_eV": 1.86, "below_conduction_band_eV": 0.96}], "formation_energy_with_fermi_level_at_valence_band_top_eV": {"+1": 0.21, "0": 2.09, "-1": 3.93}, "formation_energy_with_fermi_level_in_mid_gap_eV": 1.62, "growth_for_these_energies": {"favours_the_defect": "most", "chemical_potentials_from_elements_at_0_K_eV": {"F": -4.4, "S": -0.64}, "in_equilibrium_with": ["the phases into which the crystal would decompose, in its place", "elemental Ag", "solid MgS from the Materials Project", "solid AgInS₂ from the Materials Project", "solid MgF₂ from the Materials Project", "solid MgIn₂S₄ from the Materials Project"]}, "capture_of_a_carrier": {"charge_before": -1, "captures": "hole", "zero_phonon_line_eV": 1.84, "relaxation_energy_eV": 0.69, "mean_phonon_energy_meV": 21, "huang_rhys_factor": null, "classical_barrier_to_nonradiative_capture_eV": 0.47, "emission_peak_if_radiative_eV": 1.14, "emission_width_at_300_K_eV": 0.46}}, "ground_state": {"method": "r²SCAN", "program": "our DFT code", "energy_above_hull_meV_per_atom": 15, "magnetic_order": "none"}, "notes_on_the_results": {"notes": ["Aligned by the mean electrostatic potential, HSE06's valence-band top lies 0.49 eV below r²SCAN's, and its conduction-band bottom 0.12 eV above r²SCAN's, whose gap is 2.21 eV with the supercell's settings. Unless it is said below, a deep level stays put while those edges move, so its depth changes by that edge's shift.", "The level (+1/−1) takes more than one electron at once, but there the charge 0 lies 0.02 eV higher, so near that a negative U isn't shown.", "At a charge of +1, it has 2 Mg at 1.93 Å, where S had 2 Mg at 2.45 Å, 1 In at 2.47 Å and 1 Ag at 2.57 Å (of which 1 Ag is now 3.76 Å away and 1 In is now 3.52 Å away), and lies 0.7 Å off the site. At a charge of −1, it has 2 Mg at 1.89 Å, where S had 2 Mg at 2.45 Å, 1 In at 2.47 Å and 1 Ag at 2.57 Å (of which 1 Ag is now 3.23 Å away and 1 In is now 3.17 Å away), and lies 1.4 Å off the site.", "These energies put the crystal 15 meV per atom above its competing phases of other formulas, which is within the functional's error, so it is taken as level with them, which narrows the chemical potentials' range or fixes them.", "At a charge of −1 the defect can capture a hole from the valence-band top, which frees 1.84 eV. The atoms then move, by 13.5 amu^½ Å in mass-weighted distance, and give 0.69 eV to phonons, so the emission peaks at 1.14 eV. Of that relaxation, 0.12 eV is the correction for the cell's size, mostly for the ions' polarisation beyond it. The motion and its forces are only those within the cell. By the forces that set off that motion, the phonons' mean energy is 21 meV, and so the Huang–Rhys factor is 34. That makes the band 0.28 eV wide at half its height in the cold, and 0.46 eV at 300 K. The two states' parabolas cross 0.47 eV up, which is the classical barrier to capture without light. Any error in HSE06's gap passes into these energies. This capture is at the level (0/−1), 1.84 eV above the valence-band top and 0.98 eV below the conduction-band bottom. That isn't among the levels above, since the state at a charge of 0 misses being stable by 0.02 eV where it comes nearest. In that state, with one unpaired electron and 48% of the atoms' spin on one In, it has 2 Mg at 1.92 Å, where S had 2 Mg at 2.45 Å, 1 In at 2.47 Å and 1 Ag at 2.57 Å (of which 1 Ag is now 3.74 Å away and 1 In is now 3.04 Å away), and lies 1.0 Å off the site. Stiff modes rule the phonons' mean energy, and far softer ones the atoms' motion, so that Huang–Rhys factor can't be trusted. In our tests in GaN, this method's emission peaks were 0.15 to 0.9 eV too low.", "Only the nearest neighbours are listed, so longer bonds may be left out. HSE06 often makes so wide a gap too narrow, by a few tenths of an eV or, in the widest, by over 2 eV, so levels may lie further from one edge or both than is given, and one just inside the true gap may be missed. The edges' error also passes into the formation energies of charged states, and of those with a shallow or localised carrier."]}, "run_times": {"this_property": ["Our DFT code, r²SCAN single point (8 atoms, 75 k-points): 7 s on 4 vCPUs (AMD EPYC).", "Our DFT code, HSE06 single point (8 atoms, 75 k-points): 27 s on 16 vCPUs (AMD EPYC).", "Our DFT code, r²SCAN single point with band energies (8 atoms, 5×5×5 k-mesh, bands at 4 k-points): 8 s on 4 vCPUs (AMD EPYC).", "Our DFT code, r²SCAN DFPT Γ-point phonons, permittivity and Born charges with their ground state (8 atoms, 75 k-points, further k-points of its own for the field's response): 19 s on 16 vCPUs (AMD EPYC).", "pydefect, finite-size charge corrections, 10 runs: 2 s each on 4 vCPUs (AMD EPYC), summing to 20 s.", "Its runs, timed or not, include those on the perfect crystal, and any on an element, but not those behind its hull of competing phases."]}}